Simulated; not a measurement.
{"material": "Rh(111) on RhSi(001) (FeSi structure)", "family": "metal films on ceramics with which they would react", "design": {"metal": "Rh(111)", "substrate": "RhSi(001)"}, "interface": "Rh(111) on RhSi(001) (FeSi structure)", "metal_structure": "fcc", "model": "A clean film on a clean face, at 0 K. It is strained to a common cell with at least six of its atoms to a layer, and never to a smaller one or a multiple of that, even where the two lattices match, so it usually meets the face at many different sites. The work of adhesion is the work to part them, or twice the metal's surface energy if that is less. The contact angle follows from it by the Young–Dupré equation.", "method": "r²SCAN+rVV10 with PAW at 450 eV, in the DFT code. The learned potential PET-MAD searched for the face's reconstruction and the film's placing, and DFT relaxed the lowest that it found, with the ceramic's lower half held and the film's outer layers rigid. There is no dipole correction. Each material's crystal and surface energy, and an insulator's band edges, were calculated once beforehand, and aren't among this design's timed runs.", "check_against_measurements": {"summary": "This method failed its check. On 45 pairs that would react, changes in the work of adhesion were 1.3 J/m² from those of liquid drops, mostly read at second hand, where 0.45 was allowed and predicting none gives 0.94. Under half of the large changes had the right sign. The drops' works were divided by 0.78, for temperature. A real drop lies on the products of its reaction, while this film lies on the unreacted crystal. The angle was not scored, and the height and any barrier are unchecked.", "properties": {}}, "work_of_adhesion_J_per_m2": 4.32, "work_to_part_J_per_m2": 4.32, "work_to_part_before_sides_relax_J_per_m2": 5.04, "work_to_part_by_PET_MAD_J_per_m2": 3.66, "given_back_as_sides_relax_J_per_m2": {"film": 0.09, "ceramic": 0.63}, "contact_angle_degrees": 52, "metal_surface_energy_J_per_m2": 2.67, "ceramic_surface_energy_mean_of_both_faces_J_per_m2": 1.84, "first_layer_above_highest_ceramic_atom_angstrom": 1.86, "first_layer_to_nearest_ceramic_atom": {"Rh–Rh": {"least_angstrom": 2.78, "mean_angstrom": 2.88, "film_atoms": 14, "film_atoms_near_the_least": 14, "near_means_within_angstrom": 0.35}, "Rh–Si": {"least_angstrom": 2.29, "mean_angstrom": 2.37, "film_atoms": 14, "film_atoms_near_the_least": 14, "near_means_within_angstrom": 0.35}}, "in_the_top_angstrom_of_a_cell_of_the_bare_face": "2 Rh and 2 Si", "area_angstrom2": 87.3, "film_principal_strains": [0.0071, -0.0032], "angle_as_laid_between_film_shortest_in_plane_bond_and_face_shortest_repeat_degrees": 0.0, "k_mesh": [5, 2, 1], "crystals": ["RhSi is indexed in P213, with a = 4.672 Å, as DFT relaxed it. It started from the Materials Project's entry mp-1483, which PET-MAD relaxed first."], "structure_relaxed_by_PET_MAD": {"cell_angstrom": [[4.672, 0.0, 0.0], [0.0, 18.69, 0.0], [0.0, 0.0, 27.375]], "elements": ["Rh", "Rh", "Rh", "Rh", "Si", "Si", "Si", "Si", "Si", "Si", "Si", "Si", "Rh", "Rh", "Rh", "Rh", "Rh", "Rh", "Rh", "Rh", "Si", "Si", "Si", "Si", "Si", "Si", "Si", "Si", "Rh", "Rh", "Rh", "Rh", "Rh", "Rh", "Rh", "Rh", "Si", "Si", "Si", "Si", "Si", "Si", "Si", "Si", "Rh", "Rh", "Rh", "Rh", "Rh", "Rh", "Rh", "Rh", "Si", "Si", "Si", "Si", "Si", "Si", "Si", "Si", "Rh", "Rh", "Rh", "Rh", "Rh", "Rh", "Rh", "Rh", "Rh", "Rh", "Rh", "Rh", "Rh", "Rh", "Rh", "Rh", "Rh", "Rh", "Rh", "Rh", "Rh", "Rh", "Rh", "Rh", "Rh", "Rh", "Rh", "Rh", "Rh", "Rh", "Rh", "Rh", "Rh", "Rh", "Rh", "Rh", "Rh", "Rh", "Rh", "Rh", "Rh", "Rh", "Rh", "Rh", "Rh", "Rh", "Rh", "Rh", "Rh", "Rh", "Rh", "Rh", "Rh", "Rh", "Rh", "Rh", "Rh", "Rh", "Rh", "Rh"], "positions_angstrom": [[0.8, 0.719, 5.5], [0.8, 5.392, 5.5], [0.8, 10.064, 5.5], [0.8, 14.736, 5.5], [1.581, 2.99, 5.532], [1.581, 7.663, 5.532], [1.581, 12.335, 5.532], [1.581, 17.008, 5.532], [3.127, 0.755, 6.176], [3.127, 5.428, 6.176], [3.127, 10.1, 6.176], [3.127, 14.773, 6.176], [3.933, 3.064, 6.316], [3.933, 7.736, 6.316], [3.933, 12.408, 6.316], [3.933, 17.081, 6.316], [1.633, 3.95, 7.76], [1.633, 8.623, 7.76], [1.633, 13.295, 7.76], [1.633, 17.968, 7.76], [0.742, 1.603, 7.733], [0.742, 6.275, 7.733], [0.742, 10.948, 7.733], [0.742, 15.62, 7.733], [3.935, 3.935, 8.598], [3.935, 8.608, 8.598], [3.935, 13.28, 8.598], [3.935, 17.952, 8.598], [3.05, 1.622, 8.622], [3.05, 6.295, 8.622], [3.05, 10.967, 8.622], [3.05, 15.64, 8.622], [0.698, 0.701, 10.034], [0.722, 5.373, 10.024], [0.762, 10.046, 10.048], [0.715, 14.725, 10.034], [1.57, 3.04, 10.182], [1.641, 7.728, 10.22], [1.599, 12.386, 10.193], [1.543, 17.072, 10.209], [2.976, 0.644, 10.808], [3.009, 5.302, 10.782], [3.067, 9.993, 10.845], [3.002, 14.631, 10.78], [3.936, 3.007, 10.995], [4.005, 7.718, 10.977], [3.969, 12.359, 10.997], [3.888, 17.07, 10.978], [1.67, 3.848, 12.525], [1.828, 8.504, 12.61], [1.733, 13.199, 12.549], [1.576, 17.859, 12.578], [1.56, 1.593, 13.39], [1.849, 6.169, 13.422], [1.882, 10.93, 13.39], [1.645, 15.544, 13.383], [3.898, 3.247, 13.411], [4.223, 7.82, 13.393], [4.201, 12.594, 13.422], [3.884, 17.205, 13.391], [3.896, 0.889, 12.917], [4.119, 5.545, 12.776], [4.204, 10.222, 12.888], [4.036, 14.924, 12.805], [9.939, 19.435, 15.372], [7.596, 18.139, 15.297], [9.948, 22.125, 15.252], [7.598, 20.783, 15.308], [9.856, 24.804, 15.346], [7.57, 23.438, 15.203], [9.885, 27.502, 15.257], [7.51, 26.151, 15.256], [9.866, 30.121, 15.302], [7.55, 28.774, 15.346], [9.923, 32.794, 15.203], [7.515, 31.467, 15.274], [9.954, 35.476, 15.232], [7.605, 34.139, 15.339], [6.804, 19.457, 17.567], [9.138, 18.113, 17.55], [6.841, 22.126, 17.507], [9.176, 20.794, 17.528], [6.8, 24.793, 17.526], [9.14, 23.453, 17.524], [6.794, 27.468, 17.532], [9.131, 26.14, 17.524], [6.803, 30.142, 17.529], [9.141, 28.803, 17.549], [6.803, 32.816, 17.529], [9.129, 31.483, 17.522], [6.836, 35.484, 17.516], [9.184, 34.146, 17.512], [8.362, 19.457, 19.688], [6.026, 18.122, 19.688], [8.362, 22.127, 19.688], [6.026, 20.792, 19.688], [8.362, 24.797, 19.688], [6.026, 23.462, 19.688], [8.362, 27.467, 19.688], [6.026, 26.132, 19.688], [8.362, 30.137, 19.688], [6.026, 28.802, 19.688], [8.362, 32.807, 19.688], [6.026, 31.472, 19.688], [8.362, 35.477, 19.688], [6.026, 34.142, 19.688], [9.919, 19.457, 21.875], [7.583, 18.122, 21.875], [9.919, 22.127, 21.875], [7.583, 20.792, 21.875], [9.919, 24.797, 21.875], [7.583, 23.462, 21.875], [9.919, 27.467, 21.875], [7.583, 26.132, 21.875], [9.919, 30.137, 21.875], [7.583, 28.802, 21.875], [9.919, 32.807, 21.875], [7.583, 31.472, 21.875], [9.919, 35.477, 21.875], [7.583, 34.142, 21.875]]}, "structure_relaxed_by_DFT": {"cell_angstrom": [[4.672, 0.0, 0.0], [0.0, 18.69, 0.0], [0.0, 0.0, 27.375]], "elements": ["Rh", "Rh", "Rh", "Rh", "Si", "Si", "Si", "Si", "Si", "Si", "Si", "Si", "Rh", "Rh", "Rh", "Rh", "Rh", "Rh", "Rh", "Rh", "Si", "Si", "Si", "Si", "Si", "Si", "Si", "Si", "Rh", "Rh", "Rh", "Rh", "Rh", "Rh", "Rh", "Rh", "Si", "Si", "Si", "Si", "Si", "Si", "Si", "Si", "Rh", "Rh", "Rh", "Rh", "Rh", "Rh", "Rh", "Rh", "Si", "Si", "Si", "Si", "Si", "Si", "Si", "Si", "Rh", "Rh", "Rh", "Rh", "Rh", "Rh", "Rh", "Rh", "Rh", "Rh", "Rh", "Rh", "Rh", "Rh", "Rh", "Rh", "Rh", "Rh", "Rh", "Rh", "Rh", "Rh", "Rh", "Rh", "Rh", "Rh", "Rh", "Rh", "Rh", "Rh", "Rh", "Rh", "Rh", "Rh", "Rh", "Rh", "Rh", "Rh", "Rh", "Rh", "Rh", "Rh", "Rh", "Rh", "Rh", "Rh", "Rh", "Rh", "Rh", "Rh", "Rh", "Rh", "Rh", "Rh", "Rh", "Rh", "Rh", "Rh", "Rh", "Rh"], "positions_angstrom": [[0.8, 0.719, 5.5], [0.8, 5.392, 5.5], [0.8, 10.064, 5.5], [0.8, 14.736, 5.5], [1.581, 2.99, 5.532], [1.581, 7.663, 5.532], [1.581, 12.335, 5.532], [1.581, 17.008, 5.532], [3.127, 0.755, 6.176], [3.127, 5.428, 6.176], [3.127, 10.1, 6.176], [3.127, 14.773, 6.176], [3.933, 3.064, 6.316], [3.933, 7.736, 6.316], [3.933, 12.408, 6.316], [3.933, 17.081, 6.316], [1.633, 3.95, 7.76], [1.633, 8.623, 7.76], [1.633, 13.295, 7.76], [1.633, 17.968, 7.76], [0.742, 1.603, 7.733], [0.742, 6.275, 7.733], [0.742, 10.948, 7.733], [0.742, 15.62, 7.733], [3.935, 3.935, 8.598], [3.935, 8.608, 8.598], [3.935, 13.28, 8.598], [3.935, 17.952, 8.598], [3.05, 1.622, 8.622], [3.05, 6.295, 8.622], [3.05, 10.967, 8.622], [3.05, 15.64, 8.622], [0.684, 0.714, 10.022], [0.712, 5.387, 10.014], [0.748, 10.058, 10.035], [0.695, 14.742, 10.027], [1.57, 3.053, 10.146], [1.626, 7.742, 10.198], [1.576, 12.399, 10.16], [1.537, 17.087, 10.182], [2.968, 0.636, 10.802], [3.004, 5.305, 10.775], [3.054, 9.984, 10.829], [2.978, 14.636, 10.765], [3.947, 2.993, 10.96], [4.002, 7.711, 10.943], [3.955, 12.361, 10.951], [3.896, 17.061, 10.954], [1.691, 3.84, 12.447], [1.844, 8.507, 12.561], [1.72, 13.182, 12.485], [1.58, 17.849, 12.525], [1.558, 1.602, 13.345], [1.869, 6.155, 13.374], [1.904, 10.925, 13.359], [1.634, 15.533, 13.344], [3.911, 3.23, 13.361], [4.237, 7.808, 13.35], [4.186, 12.563, 13.368], [3.892, 17.165, 13.36], [3.895, 0.852, 12.9], [4.152, 5.514, 12.745], [4.234, 10.198, 12.839], [4.038, 14.873, 12.768], [9.965, 19.42, 15.3], [7.61, 18.133, 15.254], [9.968, 22.128, 15.192], [7.619, 20.772, 15.246], [9.893, 24.794, 15.288], [7.592, 23.439, 15.188], [9.911, 27.498, 15.217], [7.522, 26.148, 15.187], [9.877, 30.112, 15.238], [7.577, 28.764, 15.291], [9.929, 32.788, 15.171], [7.524, 31.464, 15.212], [9.966, 35.469, 15.198], [7.612, 34.128, 15.268], [6.81, 19.461, 17.501], [9.14, 18.11, 17.479], [6.838, 22.12, 17.441], [9.178, 20.791, 17.462], [6.812, 24.791, 17.466], [9.146, 23.452, 17.46], [6.794, 27.46, 17.473], [9.139, 26.138, 17.456], [6.81, 30.14, 17.469], [9.141, 28.807, 17.48], [6.811, 32.817, 17.469], [9.137, 31.479, 17.456], [6.837, 35.48, 17.458], [9.181, 34.144, 17.446], [8.36, 19.457, 19.613], [6.024, 18.122, 19.613], [8.36, 22.127, 19.613], [6.024, 20.792, 19.613], [8.36, 24.797, 19.613], [6.024, 23.462, 19.613], [8.36, 27.467, 19.613], [6.024, 26.132, 19.613], [8.36, 30.137, 19.613], [6.024, 28.802, 19.613], [8.36, 32.807, 19.613], [6.024, 31.472, 19.613], [8.36, 35.477, 19.613], [6.024, 34.142, 19.613], [9.918, 19.457, 21.8], [7.582, 18.122, 21.8], [9.918, 22.127, 21.8], [7.582, 20.792, 21.8], [9.918, 24.797, 21.8], [7.582, 23.462, 21.8], [9.918, 27.467, 21.8], [7.582, 26.132, 21.8], [9.918, 30.137, 21.8], [7.582, 28.802, 21.8], [9.918, 32.807, 21.8], [7.582, 31.472, 21.8], [9.918, 35.477, 21.8], [7.582, 34.142, 21.8]]}, "notes_on_the_results": {"warnings": ["Relaxed from where they part, the two sides would give 4.66 J/m². The work to part is less, since a side lies lower when it's relaxed as it was first made.", "The ceramic itself would cleave for less than the work of adhesion, at 3.67 J/m².", "By PET-MAD's energies of known phases, these two would react, by 0.19 eV an atom. This is their contact before any new phase has grown."]}, "run_times": ["search of a film's placings with PET-MAD (120 atoms): 80 s on 16 vCPUs (Intel Xeon).", "r²SCAN+rVV10 relaxation of a slab, 5 runs (56 to 120 atoms): 45 to 562 s each on 16 vCPUs (AMD EPYC, Intel Xeon)."]}